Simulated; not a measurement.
{"series": "Fe between the atoms in Ge, at each charge, as a scatterer of heat", "what_changes": "the charge", "about": "These values are gathered from the members' own records, and the series may have further members that aren't given here. A pair of members is compared in the methods that have both. The methods disagree on it if two put it in opposite orders, each by more than any stated margin, and it's otherwise too close to tell if one is within that margin. Signs are counted likewise. A percentage is null where the mean size is within the margin. Agreement between methods doesn't show that they're right.", "quantities": [{"quantity": "the thermal resistivity that 1e20 defects per cm³ add at 300 K, in m K/kW", "methods_and_checks": ["Each value is from VASP's force constants in that method, our T-matrix for one defect, and phono3py's Boltzmann equation, with our own sum over the three lowest branches. HSE06 and PBEsol take part of their force constants from r²SCAN, so the three aren't independent. Scattering by free carriers is left out, and for dopants that give them the measured added resistivity is typically four times r²SCAN's. For other impurities r²SCAN's is typically off by a factor of 1.6, either way. Both missed our pass mark of 1.5. Defects nearly always lower the conductivity, so the tally of signs says little here."], "members": [{"member": "a charge of +1", "note": "It's rough in r²SCAN, for a reason that its own record gives.", "r²SCAN": 14.5}, {"member": "a charge of 0", "note": "It's rough in HSE06, for a reason that its own record gives.", "r²SCAN": 7.72, "HSE06": 11.9}]}, {"quantity": "the fall in the conductivity, as a mean over directions, at 300 K with 1e20 defects per cm³, in per cent", "methods_and_checks": ["Each value is from VASP's force constants in that method, our T-matrix for one defect, and phono3py's Boltzmann equation, with our own sum over the three lowest branches. HSE06 and PBEsol take part of their force constants from r²SCAN, so the three aren't independent. Scattering by free carriers is left out, and for dopants that give them the measured added resistivity is typically four times r²SCAN's. For other impurities r²SCAN's is typically off by a factor of 1.6, either way. Both missed our pass mark of 1.5. Defects nearly always lower the conductivity, so the tally of signs says little here."], "members": [{"member": "a charge of +1", "note": "It's rough in r²SCAN, for a reason that its own record gives.", "r²SCAN": 45.6}, {"member": "a charge of 0", "note": "It's rough in HSE06, for a reason that its own record gives.", "r²SCAN": 30.9, "HSE06": 43.1}]}]}